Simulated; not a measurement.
{"formula": "MoMnInC", "space_group": "P-3m1", "property": "magnetocrystalline anisotropy and orbital moments", "method": {"name": "r²SCAN with spin–orbit coupling, in the projected form, by second variation, summed by tetrahedra", "program": "dft", "known_error": "On 20 ferromagnetic metals in our tests, given their measured structures and orders, it had the measured easy direction for 16 and the anisotropy constant within a factor of two for 10, but another order can reverse its sign. r²SCAN has no unique form for spins that can tilt. On 60 random magnets with small cells, in the DFT code but with smearing, older PAW data and coarser k-meshes, the spin–orbit part in its multicollinear form, which we trust less, differed from the projected form's by a median of 21%, and had the other sign for 6. In the projected form, second variation came within 10% of self-consistent runs for 56 of the 58 of those that had both."}, "notes": ["The anisotropy field is 2K/M, the magnetic hardness is √(K/μ₀M²), and the bound on the energy product is for a coercivity as large as that field.", "The anisotropy is for 0 K, and includes the dipolar energy. We haven't tested the orbital moments against measurements.", "An element's sites are numbered as they come in the structure.", "The remaining notes are on the crystal's structure and ground state.", "r²SCAN can give a metal moments that are too large, or that the real one lacks, and can choose the wrong order."], "caution": "The crystal's structure or ground state is in some doubt; see the notes after the results.", "structure": {"cell": {"a": 3.066, "c": 13.487}, "sites": [["Mo", "2d", "1/3", "2/3", 0.0857], ["Mn", "2d", "1/3", "2/3", 0.4287], ["In", "2d", "1/3", "2/3", 0.7399], ["C", "1a", 0, 0, 0], ["C", "1b", 0, 0, 0.5]], "relaxed_in": "r²SCAN", "starting_structure": "a calculated one from the Open Quantum Materials Database"}, "values": {"anisotropy_constant_MJ_per_m3": 0.4, "anisotropy_energy_meV_per_magnetic_atom": 0.14, "easy_axis": "c", "direction_is_clear_of_the_k_point_error": true, "anisotropy_field_T": 2.0, "magnetic_hardness_parameter": 1.39, "bound_on_the_energy_product_kJ_per_m3": 52, "spin_magnetisation_T": 0.51, "orbital_moments_μB": {"spins along c": {"Mn": 0.02, "In": -0.001}, "spins along a": {"Mn": 0.021, "In": -0.003}}}, "ground_state": {"method": "r²SCAN", "program": "dft", "energy_above_hull_meV_per_atom": null, "magnetic_order": "ferromagnetic", "kind_of_order_is_decided_in_this_method": false}, "notes_on_the_results": {"notes": ["Spin–orbit coupling is added to the collinear state by second variation. In r²SCAN the spin moments within atomic spheres are Mn 2.45, In −0.05, C2 −0.31 μB. The magnetic atoms are taken to be those of Mn.", "The easy axis is c. Spins at right angles to it, along a, cost 0.138 meV per magnetic atom more, so K = 0.40 MJ/m³, to within about 0.02 from the k-points and how they are summed.", "In meV per magnetic atom, the energy along a less that along c is made of +0.211 from spin–orbit coupling in second variation with smearing, −0.008 from removing the smearing and −0.064 from the dipolar fields between the atoms (without a sample's shape). Half the change in each element's spin–orbit energy is Mo −0.015, Mn +0.192, In +0.035, C +0.000. That splits what two elements cause together equally between them, and would add up to the first part if second order were exact.", "Orbital moments are means over a site's atoms, projected on orthogonalised (Löwdin) atomic orbitals, in second variation, and positive where parallel to the atom's spin.", "The dipolar part is summed over the spin density of the run without spin–orbit coupling. It leaves out each atom's field on itself, taking an atom to be all the points that lie nearest to it. With touching spheres as the atoms, it would be −0.058 meV per magnetic atom, in place of −0.064.", "In its projected form, r²SCAN sees the spin density only along the direction that is being tested, so a tilt of the spins away from that direction has no exchange field.", "The finest k-mesh has 3,456 points. The directions' energies are summed on it by tetrahedra, which have no smearing but converge more slowly with the k-mesh. The density, the spin and orbital moments and the elements' shares have a Gaussian smearing of 0.1 eV. The PAW data and the cutoff, of 528 eV, are the defaults of the DFT code.", "The remaining notes are on the crystal's structure and ground state.", "The magnetic order is undecided, since the lowest states are too close to rank with confidence.", "The energy above the hull isn't given."]}, "run_times": {"this_property": ["r²SCAN single point (8 atoms, 432 k-points, spin-polarised): 17 s on 4 vCPUs (Intel Xeon).", "NumPy and SciPy, dipolar sum over the spin density: 5 s on 4 vCPUs (Intel Xeon).", "r²SCAN single point with force-theorem magnetic anisotropy, continued from the converged state (8 atoms, 432 k-points, 3,456-point k-mesh for the non-self-consistent bands, spin-polarised): 2.7 min on 4 vCPUs (Intel Xeon).", "Together these used 12 vCPU-minutes."]}}